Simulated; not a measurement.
{"formula": "SmScO3", "space_group": "Pnma", "property": "relaxed structure and ground state", "method": {"name": "PBE", "program": "our DFT code", "in_general": "The crystal is relaxed with density functional theory in our DFT code, a plane-wave PAW code, using PBE, a GGA functional, with spin. DFT starts from a learned potential's guess (PET-MAD or PET-OMat) where that lies near the starting structure, and from the starting structure too where the guess goes far. A few collinear magnetic orders are tried wherever a moment survives, and the relaxation keeps the starting symmetry unless such an order lowers it. All this is at 0 K, for perfectly ordered crystals, without zero-point energy, spin–orbit coupling, a Hubbard U or long-range dispersion forces.", "caveats": ["Holding 4f in the core can leave false steps in formation energy against La and Lu, which keep it in the valence. We haven't measured them in PBE. A frozen 4f shell overstates the lanthanides' contraction. In our r²SCAN tests against measured cells, insulators' volumes were typically 2% too large with Pr or Nd and 1 to 2% too small with Dy to Tm, against 0.5% too large with Y, La or Lu.", "Our PAW files hold the 4f electrons of Sm in the core, as those of a trivalent ion, so its 4f moments and levels are left out unless a method treats that shell by name."]}, "notes": ["Sm is calculated as trivalent, with its 4f electrons held in the core, so their moment and levels are left out. Its PAW file is pslibrary's, regenerated by Quantum ESPRESSO 7.5's atomic code with an added f projector that was set by agreement with VASP.", "Holding 4f in the core can leave false steps in formation energy against La and Lu, which keep it in the valence. We haven't measured them in PBE. A frozen 4f shell overstates the lanthanides' contraction. In our r²SCAN tests against measured cells, insulators' volumes were typically 2% too large with Pr or Nd and 1 to 2% too small with Dy to Tm, against 0.5% too large with Y, La or Lu."], "values": {"volume_Å3_per_atom": 12.93, "density_g_per_cm3": 6.25, "formation_energy_eV_per_atom": -3.485, "band_gap_eV": 4.42, "least_direct_gap_eV": 4.42, "magnetic_order_without_4f_moments": "none"}, "structure": {"cell": {"a": 5.804, "b": 8.035, "c": 5.545}, "sites": [["Sm", "4c", 0.0592, 0.25, 0.482], ["Sc", "4a", 0, 0, 0], ["O", "4c", 0.4528, 0.25, 0.618], ["O", "8d", 0.1977, 0.5622, 0.6962]], "relaxed_in": "PBE", "starting_structure": "a measured one from the Crystallography Open Database", "before_relaxation": {"space_group": "Pnma", "cell": {"a": 5.762, "b": 7.967, "c": 5.534}, "sites": [["Sm", "4c", 0.0569, 0.25, 0.4854], ["Sc", "4a", 0, 0, 0], ["O", "4c", 0.4512, 0.25, 0.6118], ["O", "8d", 0.1944, 0.5606, 0.6986]]}}, "measured": ["Measured at an unlisted temperature: a = 5.762 Å, b = 7.967 Å and c = 5.534 Å (Liferovich and Mitchell, Journal of Solid State Chemistry 177, 2188, 2004; COD 1532830). The relaxed volume is 1.8% larger. In the measured cell, the relaxed fractional coordinates put every atom within 0.04 Å of its measured place."], "notes_on_the_results": {"notes": ["Relaxed SmScO₃: space group Pnma, 20 atoms in the primitive cell, 12.93 Å³ per atom, 6.25 g/cm³", "Neighbours: Sm has 8 O at 2.30 to 2.89 Å [1 more O at 3.38 Å]. Sc has 6 O (2 at 2.10, 2 at 2.12 and 2 at 2.13 Å) [ScO₆ octahedron]. O1 has 2 Sc at 2.13 Å and 2 Sm at 2.30 and 2.41 Å. O2 has 2 Sc at 2.10 and 2.12 Å (144° apart) and 3 Sm (1 at 2.34, 1 at 2.60 and 1 at 2.89 Å). The shortest Sm–Sc distance is 3.25 Å and Sm–Sm 3.88 Å.", "Formation energy: −3.485 eV per atom, from rhombohedral Sm (space group R-3m), hcp Sc (space group P6_3/mmc) and O₂ molecules.", "Magnetism: no moments survive from a start with parallel spins. Sm's 4f moment is left out, since its 4f electrons are held in the core.", "Band gap (PBE): 4.42 eV, direct, at Γ."]}, "run_times": {"this_calculation": ["Our DFT code, PBE single point, 2 runs (20 atoms): 9 s (36 k-points, spin-polarised) and 9 s (150 k-points) on 4 vCPUs (AMD EPYC).", "Our DFT code, PBE relaxation (20 atoms, 36 k-points, 7 steps): 28 s on 4 vCPUs (AMD EPYC).", "Our DFT code, PBE single point with band energies (20 atoms, 36 k-points, bands at 72 k-points): 14 s on 16 vCPUs (Intel Xeon).", "Our DFT code, PBE single point with band energies (20 atoms, 36 k-points, bands at 4 k-points): 6 s on 4 vCPUs (AMD EPYC).", "Together these used 7.2 vCPU-minutes."]}}